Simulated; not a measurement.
{"formula": "W3MoTe8", "space_group": "P-6m2", "property": "dielectric response", "method": {"name": "r²SCAN perturbation theory for the field, and r²SCAN+rVV10 finite displacements for the vibrations, at 0 K", "program": "dft", "known_error": "In our tests against measurements, in r²SCAN, electronic permittivities over 5, in transition metals' compounds, were typically 16% too high (12 crystals), and static ones under 20 in those compounds were 13% off (10, mostly measured at room temperature)."}, "notes": ["In our tests on crystals that have gaps under 1.5 eV and no Pb or Bi, the electronic permittivity was up to 40% off.", "The indices and the reflectance, at normal incidence, hold well below the gap and above the vibrations, and the polarisability is by Clausius and Mossotti's relation. A single permittivity is a mean over directions, and the single index and the reflectance follow from the mean electronic permittivity. The principal indices are listed lowest first, and the birefringence is their spread.", "Tensors have x along a and y in the plane of a and b, and a Born tensor is that of the atom at its site's listed position, with a row for each direction of the field. An element's sites are numbered in the structure's order.", "The listed frequencies are harmonic, at Γ and transverse, with each degenerate set given once. Stability away from Γ wasn't calculated.", "The static permittivity is for a cell that keeps its shape, so it leaves out any part from a piezoelectric strain.", "The values leave out spin–orbit coupling.", "The remaining notes are on the crystal's structure and ground state.", "Without spin–orbit coupling, a narrow gap in r²SCAN+rVV10 of a compound of Sb, Te, Hg or Tl can be too wide as well as too narrow.", "With spin–orbit coupling a gap in r²SCAN+rVV10 is usually too narrow, so it needn't be nearer the real one than the gap without."], "caution": "Some of these results are doubtful; see the notes after them.", "values": {"static_permittivity": 15.5, "electronic_permittivity": 14.7, "ionic_permittivity": 0.79, "refractive_index": 3.83, "principal_refractive_indices": [2.883, 4.228, 4.228], "birefringence": 1.345, "reflectance_below_the_gap": 0.344, "electronic_polarisability_Å3_per_formula_unit": 60.4, "static_permittivity_tensor": [[19.0, 0, 0], [0, 19.0, 0], [0, 0, 8.47]], "electronic_permittivity_tensor": [[17.9, 0, 0], [0, 17.9, 0], [0, 0, 8.31]], "born_charges_e": [{"site": "W1", "mean": -2.08, "tensor": [[-2.52, 0, 0], [0, -2.52, 0], [0, 0, -1.19]]}, {"site": "W2", "mean": -2.08, "tensor": [[-2.53, 0, 0], [0, -2.53, 0], [0, 0, -1.19]]}, {"site": "Mo", "mean": -2.51, "tensor": [[-3.12, 0, 0], [0, -3.12, 0], [0, 0, -1.31]]}, {"site": "Te1", "mean": 1.04, "tensor": [[1.26, 0, 0], [0, 1.26, 0], [0, 0, 0.6]]}, {"site": "Te2", "mean": 1.03, "tensor": [[1.27, 0, 0], [0, 1.27, 0], [0, 0, 0.57]]}, {"site": "Te3", "mean": 1.04, "tensor": [[1.26, 0, 0], [0, 1.26, 0], [0, 0, 0.6]]}, {"site": "Te4", "mean": 1.26, "tensor": [[1.56, 0, 0], [0, 1.56, 0], [0, 0, 0.68]]}], "infrared_active_frequencies_cm-1": [16, 22, 24, 34, 124, 182, 199, 199, 238, 244, 247, 292], "permittivity_that_each_adds": [0.0, 0.0, 0.0, 0.0, 0.0, 0.0, 0.13, 0.35, 0.26, 0.04, 0.0, 0.01], "other_optical_frequencies_cm-1": [15, 23, 119, 123, 124, 176, 181, 183, 199, 246], "highest_polar_longitudinal_frequency_cm-1": 293}, "structure": {"cell": {"a": 3.54, "c": 28.406}, "sites": [["W", "1a", 0, 0, 0], ["W", "2h", "1/3", "2/3", 0.2501], ["Mo", "1b", 0, 0, 0.5], ["Te", "2g", 0, 0, 0.1868], ["Te", "2g", 0, 0, 0.3134], ["Te", "2h", "1/3", "2/3", 0.0633], ["Te", "2h", "1/3", "2/3", 0.4368]], "relaxed_in": "r²SCAN+rVV10", "starting_structure": "a calculated one from the Alexandria database"}, "ground_state": {"method": "r²SCAN+rVV10", "program": "dft", "energy_above_hull_meV_per_atom": 23, "magnetic_order": "none"}, "notes_on_the_results": {"notes": ["The least direct gap is only 0.94 eV in r²SCAN+rVV10, whose gaps are usually too narrow, so the electronic permittivity and the figures that grow with it may be too large. In our tests r²SCAN's ε∞ was 7% above measurement in GaAs, but 29% in Cu₂O, whose band edge has d states.", "Of the 0.79 that the ions add to the mean permittivity, 0.35 comes from the vibration at 199 cm⁻¹ (kinetic energy 58% W and 42% Te), 0.26 from that at 238 cm⁻¹ (73% Mo and 27% Te) and 0.13 from that at 199 cm⁻¹ (58% W and 42% Te). The polar vibrations' mean frequency, weighted by what each adds and taken over inverse squares, is 213 cm⁻¹. That leaves out those under 199 cm⁻¹, which together add under 0.01.", "The lowest optical vibration's kinetic energy is 58% Te and 42% W, and the highest one's 72% Mo and 27% Te.", "The lowest frequency is too near zero to tell whether the crystal would distort, since for such a vibration a real one under 20 cm⁻¹ can't be told from an imaginary one."]}, "run_times": {"this_property": ["r²SCAN+rVV10 finite-difference Γ-point phonons with their ground state (12 atoms, 162 k-points): 2.6 min on 16 vCPUs (AMD EPYC).", "r²SCAN DFPT permittivity and Born charges with their ground state (12 atoms, 162 k-points, further k-points of its own for the field's response): 64 s on 16 vCPUs (AMD EPYC).", "Together these used 59 vCPU-minutes."]}}